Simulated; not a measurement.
{"formula": "BaCaMgSe3", "space_group": "Cmcm", "property": "band gap", "method": {"name": "HSE06, without phonons or spin–orbit coupling, but for the values that name the coupling", "program": "dft", "known_error": "In our tests on 150 semiconductors to which it gave 1 to 4 eV, HSE06 missed the measured gap by 0.3 eV on average, and was up to about 1 eV too narrow in ionic ones."}, "notes": ["The change that spin–orbit coupling makes to the gap is from HSE06 made self-consistent with it.", "In our tests on 16 gaps under 4 eV, HSE06 with the coupling was 0.2 eV narrower than measured on average, and it can be 1 eV narrower in an ionic crystal.", "Coordinates of k are in the reciprocal axes of the conventional cell."], "structure": {"cell": {"a": 4.317, "b": 14.26, "c": 10.95}, "sites": [["Ba", "4c", 0, 0.2504, 0.25], ["Ca", "4a", 0, 0, 0], ["Mg", "4c", 0, 0.5292, 0.25], ["Se", "4c", 0, 0.927, 0.25], ["Se", "8f", 0, 0.3648, 0.5659]], "relaxed_in": "r²SCAN+rVV10", "starting_structure": "a calculated one from the Open Quantum Materials Database"}, "values": {"band_gap_eV": 2.82, "gap_type": "indirect", "valence_top_at": "Γ", "conduction_bottom_at": "zone-boundary point k = (0, 1, 0)", "least_direct_gap_eV": 2.93, "least_direct_gap_at": "zone-boundary point k = (0, 1, 0)", "band_gap_with_spin_orbit_eV": 2.71, "least_direct_gap_with_spin_orbit_eV": 2.89}, "ground_state": {"method": "r²SCAN+rVV10", "program": "dft", "energy_above_hull_meV_per_atom": 49, "band_gap_eV": 2.37, "magnetic_order": "none"}, "run_times": {"this_property": ["HSE06 single point (12 atoms, 48 k-points): 29 s on 16 vCPUs (AMD EPYC).", "r²SCAN+SOC single point with band energies (12 atoms, 24 k-points, with a search for the band edges over many further k-points): 20 s on 16 vCPUs (AMD EPYC).", "HSE06 single point with band energies (12 atoms, 12 k-points, bands at 2 k-points): 16 s on 16 vCPUs (AMD EPYC).", "HSE06+SOC single point (12 atoms, 12 k-points): 64 s on 16 vCPUs (AMD EPYC).", "r²SCAN single point, 2 runs (12 atoms): 9 s (48 k-points) and 24 s (108 k-points) on 4 vCPUs (AMD EPYC).", "r²SCAN single point with band energies (12 atoms, 48 k-points, bands at 53 k-points): 9 s on 16 vCPUs (AMD EPYC).", "r²SCAN single point with band energies (12 atoms, 48 k-points, bands at 8 k-points): 11 s on 4 vCPUs (AMD EPYC).", "Together these used 40 vCPU-minutes."]}}